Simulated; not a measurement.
{"formula": "Zr6TiAs2", "space_group": "P-62m", "property": "plasma frequency and Fermi velocity", "method": {"name": "r²SCAN", "program": "The DFT code and BoltzTraP2 26.3.1", "known_error": "In our tests on 28 metals, its plasma frequencies missed the measured ones by 13% in the median and were mostly too high, most of all in the magnets Fe and FeSn, at 1.7 and 2.6 times the measured."}, "notes": ["BoltzTraP2 interpolated the bands from 260 irreducible k-points. The sums over the Fermi surface are at 300 K, without spin–orbit coupling. The plasma frequency is Drude's, unscreened. All electrons are taken to have one mean free path λ, which isn't calculated. Correlations that make electrons heavier are left out."], "structure": {"cell": {"a": 7.425, "c": 3.864}, "sites": [["Zr", "3f", 0.4154, 0, 0], ["Zr", "3g", 0.7477, 0, 0.5], ["Ti", "1a", 0, 0, 0], ["As", "2d", "1/3", "2/3", 0.5]], "relaxed_in": "r²SCAN", "starting_structure": "a calculated one from the Open Quantum Materials Database"}, "values": {"plasma_frequency_eV": 1.57, "rms_fermi_velocity_1e5_m_per_s": 2.04, "resistivity_times_mean_free_path_1e-16_ohm_m2": 49.9, "lowest_plasma_frequency_eV": 1.49, "highest_plasma_frequency_eV": 1.72, "resistivity_times_mean_free_path_along_best_axis_1e-16_ohm_m2": 37.8, "resistivity_times_mean_free_path_along_worst_axis_1e-16_ohm_m2": 59.5}, "ground_state": {"method": "r²SCAN", "program": "dft", "energy_above_hull_meV_per_atom": 99, "magnetic_order": "none"}, "notes_on_the_results": {"notes": ["The plasma frequency is 1.49 eV in the ab plane and 1.72 along c, with a root mean square of 1.57. On their own k-mesh, these sums have 0.46 states per eV and atom at the Fermi level.", "The resistivity times λ is 59.5 × 10⁻¹⁶ Ω m² in the ab plane and 37.8 along c, with a harmonic mean of 49.9."]}, "run_times": {"this_property": ["r²SCAN single point with band energies, 2 runs (9 atoms, 270 k-points): 23 s (bands at 56 k-points) and 46 s (bands at 108 k-points) on 4 vCPUs (Intel Xeon).", "r²SCAN single point with band energies, 3 runs (9 atoms, 270 k-points): from 16 s (bands at 320 k-points) to 29 s (bands at 260 k-points) on 16 vCPUs, summing to 64 s.", "BoltzTraP2, band interpolation and Boltzmann transport, 3 runs (9 atoms, 7 bands): from 2 s (56 irreducible k-points) to 4 s (260 irreducible k-points) on 4 vCPUs (AMD EPYC), summing to 9 s.", "Together these used 22 vCPU-minutes."]}}